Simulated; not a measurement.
{"formula": "Ta4NbIn", "space_group": "C2/m", "property": "plasma frequency and Fermi velocity", "method": {"name": "r²SCAN", "program": "The DFT code and BoltzTraP2 26.3.1", "known_error": "In our tests on 28 metals, its plasma frequencies missed the measured ones by 13% in the median and were mostly too high, most of all in the magnets Fe and FeSn, at 1.7 and 2.6 times the measured."}, "notes": ["BoltzTraP2 interpolated the bands from 1418 irreducible k-points. The sums over the Fermi surface are at 300 K, without spin–orbit coupling. The plasma frequency is Drude's, unscreened. All electrons are taken to have one mean free path λ, which isn't calculated. Correlations that make electrons heavier are left out."], "structure": {"cell": {"a": 10.498, "b": 3.526, "c": 6.313, "beta": 107.2}, "sites": [["Ta", "4i", 0.3288, 0, 0.6774], ["Ta", "4i", 0.3344, 0, 0.158], ["Nb", "2a", 0, 0, 0], ["In", "2c", 0, 0, 0.5]], "relaxed_in": "r²SCAN", "starting_structure": "a calculated one from the Alexandria database"}, "values": {"plasma_frequency_eV": 3.46, "rms_fermi_velocity_1e5_m_per_s": 3.49, "resistivity_times_mean_free_path_1e-16_ohm_m2": 15.7, "lowest_plasma_frequency_eV": 2.8, "highest_plasma_frequency_eV": 4.13, "resistivity_times_mean_free_path_along_best_axis_1e-16_ohm_m2": 11.3, "resistivity_times_mean_free_path_along_worst_axis_1e-16_ohm_m2": 22.7}, "ground_state": {"method": "r²SCAN", "program": "dft", "energy_above_hull_meV_per_atom": 63, "magnetic_order": "none"}, "notes_on_the_results": {"notes": ["The plasma frequency is 4.13 eV along b, 3.31 at 5° from c and 2.80 at 5° from the normal to the bc plane, with a root mean square of 3.46. On their own k-mesh, these sums have 0.70 states per eV and atom at the Fermi level.", "The resistivity times λ is 11.3 × 10⁻¹⁶ Ω m² along b, 16.8 at 6° from c and 22.7 at 6° from the normal to the bc plane, with a harmonic mean of 15.7."]}, "run_times": {"this_property": ["r²SCAN single point with band energies, 5 runs (6 atoms, 432 k-points): from 6 s (bands at 218 k-points) to 17 s (bands at 1,418 k-points) on 16 vCPUs, summing to 60 s.", "BoltzTraP2, band interpolation and Boltzmann transport, 3 runs (6 atoms, 6 bands): from 4 s (218 irreducible k-points) to 11 s (1,418 irreducible k-points) on 4 vCPUs (AMD EPYC), summing to 20 s.", "Together these used 17 vCPU-minutes."]}}